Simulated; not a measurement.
{"formula": "Li4TiF7", "space_group": "Imm2", "property": "electric field gradients and quadrupole couplings", "method": {"name": "r²SCAN+U (U = 1.4 eV on Ti)", "program": "dft", "known_error": "In our tests on 74 crystals, none a known magnet or with a U, 83 quadrupole couplings lay typically 10% from the measured ones, but small ones can be far off, and in four salts with nearly degenerate d orbitals Fe's Mössbauer splittings were mostly 1.6 to 3 times too large."}, "notes": ["The gradients are for atoms at rest. Vzz is the tensor's principal value of largest size. A coupling is the size of eQVzz/h, for the isotope's tabulated quadrupole moment Q (Stone, IAEA, INDC(NDS)-0833, 2021). A site's number counts its element's sites in the structure's order.", "The gradients are those of the magnetic state, whose order, uneven filling of the orbitals or slight distortion can give a site a gradient or an asymmetry that the structure's symmetry forbids. Where it makes a site's atoms differ, the largest is given. An NQR line leaves out the hyperfine field of that order, which would split it.", "The remaining notes are on the crystal's structure and ground state.", "In our tests on five chlorides and bromides, the gap in r²SCAN with a U was up to 1.5 eV too narrow. We have tested no fluoride, whose gap may be several eV too narrow.", "r²SCAN+U can choose the wrong magnetic order, or give one to a crystal that really has none.", "A U can give moments to a compound with one d electron that really has none, as it does the metal SrVO₃, and VO₂, whose ions really pair.", "With a U, an order of the d orbitals can distort a crystal far more than it really does."], "caution": "Some of these results are doubtful; see the notes after them.", "structure": {"cell": {"a": 5.836, "b": 5.923, "c": 8.374}, "sites": [["Li", "4c", 0.2524, 0, 0], ["Li", "4d", 0, 0.2493, 0.2532], ["Ti", "2a", 0, 0, 0.6275], ["F", "2a", 0, 0, 0.3859], ["F", "2a", 0, 0, 0.8686], ["F", "2b", 0, 0.5, 0.3736], ["F", "8e", 0.2354, 0.2419, 0.627]], "relaxed_in": "r²SCAN+U (U = 1.4 eV on Ti)", "starting_structure": "a calculated one, made by putting other elements into a structure from the Materials Project or the Crystallography Open Database and relaxing it with the learned potential PET-OMat"}, "values": {"sites": {"Li1": {"Vzz_1e21_V_per_m2": 0.04, "asymmetry": 0.89, "isotope": "7Li", "quadrupole_coupling_size_MHz": 0.039, "highest_NQR_line_MHz": 0.022}, "Li2": {"Vzz_1e21_V_per_m2": 0.038, "asymmetry": 0.66, "isotope": "7Li", "quadrupole_coupling_size_MHz": 0.037, "highest_NQR_line_MHz": 0.02}, "Ti": {"Vzz_1e21_V_per_m2": 9.37, "asymmetry": 0.15, "Vzz_axis": "along b", "isotope": "49Ti", "quadrupole_coupling_size_MHz": 56.0, "highest_NQR_line_MHz": 12.0}, "F1": {"Vzz_1e21_V_per_m2": 5.51, "asymmetry": 0.91}, "F2": {"Vzz_1e21_V_per_m2": 5.51, "asymmetry": 0.06}, "F3": {"Vzz_1e21_V_per_m2": -0.22, "asymmetry": 0.22}, "F4": {"Vzz_1e21_V_per_m2": 5.26, "asymmetry": 0.58}}}, "ground_state": {"method": "r²SCAN+U", "program": "dft", "energy_above_hull_meV_per_atom": 27, "magnetic_order": "ferromagnetic", "kind_of_order_is_decided_in_this_method": false}, "notes_on_the_results": {"notes": ["Where the asymmetry is near 1, Vzz's sign and axis say little.", "The remaining notes are on the crystal's structure and ground state.", "The crystal's relaxation began in space group F-43m with 12 atoms in the primitive cell, and didn't keep that symmetry.", "The magnetic order is undecided, since the lowest states are too close to rank with confidence.", "The gap depends on the order: in r²SCAN+U and on the same k-points, another state, with opposed spins and no net moment, has a gap that is 0.06 eV wider.", "The electrons with a U may settle in several states, and this is the lowest that a search found in this cell."]}, "run_times": {"this_property": ["r²SCAN+U single point with electric field gradients (12 atoms, 320 k-points, spin-polarised): 8 s on 16 vCPUs (AMD EPYC)."]}}